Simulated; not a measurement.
{"formula": "AgTa(PO4)2", "space_group": "C2/m", "property": "a calculation that gave no result", "of": {"calculation": "band gap's change with temperature"}, "method": {"name": "the non-adiabatic theory of Allen, Heine and Cardona, with r²SCAN's electrons and harmonic phonons from displaced atoms in a supercell", "program": "VASP 6.6.1, and our DFT code for the ground state and the response to a field"}, "notes": ["The remaining notes are on the crystal's structure and ground state.", "r²SCAN puts Cu's and Ag's filled d levels too high, so such a compound's gap is typically 0.8 to 1.5 eV too narrow, and can close.", "With spin–orbit coupling a gap in r²SCAN is usually too narrow, so it needn't be nearer the real one than the gap without."], "structure": {"cell": {"a": 8.653, "b": 5.262, "c": 8.106, "beta": 99.32}, "sites": [["Ag", "2a", 0, 0, 0], ["Ta", "2c", 0, 0, 0.5], ["P", "4i", 0.3159, 0, 0.2907], ["O", "4i", 0.1984, 0, 0.417], ["O", "4i", 0.239, 0, 0.1135], ["O", "8j", 0.0778, 0.2643, 0.6653]], "relaxed_in": "r²SCAN", "starting_structure": "a calculated one from the Alexandria database"}, "ground_state": {"method": "r²SCAN", "program": "our DFT code", "energy_above_hull_meV_per_atom": 13, "magnetic_order": "none"}, "notes_on_the_results": {"notes": ["In VASP's runs for the vibrations, its electrons didn't reach self-consistency within our tolerance and number of steps."]}, "run_times": {"this_calculation": ["Our DFT code, r²SCAN single point (12 atoms, 96 k-points): 12 s on 4 vCPUs (AMD EPYC).", "Our DFT code, r²SCAN DFPT permittivity and Born charges with their ground state (12 atoms, 96 k-points, further k-points of its own for the field's response): 12 s on 16 vCPUs (AMD EPYC).", "The learned potential PET-OMAD, relaxation (12 atoms): 15 s on 4 vCPUs (Intel Xeon).", "The learned potential PET-MAD, relaxation, and quasi-harmonic phonons in supercells (12-atom unit cell): 2.8 min on 4 vCPUs (Intel Xeon)."]}}